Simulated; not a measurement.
{"material": "I4/mmm TiAl₃(001) on Fm-3m ThSe(100)", "family": "joints between two conductors", "design": {"substrate": "ThSe", "film": "TiAl3", "fit": 1}, "method": "One abrupt interface between two stoichiometric slabs in vacuum, at 0 K, with the film strained to the substrate. Indices are on the axes of each space group's standard setting. Each crystal was relaxed beforehand in r²SCAN+rVV10 in VASP. The learned potential PET-MAD ranked its faces and endings, and with D3 chose the arrangement, and but for magnetic metals and some other magnets set the film's thinning and inner displacements and each slab's far face, which DFT holds as they are. r²SCAN+rVV10 in our DFT code (PAW, 480 eV, dipole correction) relaxed up to 6 Å on each side of the interface, and the same atoms of each slab alone, for up to three pairs of endings. The values are those of the pair with the highest work of separation less the cost of its two cuts, which is the potential's less what the bare slabs gain in DFT.", "check_against_measurements": {"summary": "The works were compared with published values for 30 pairs. The 6 pairs of solid elements, whose values rest on estimated surface energies, were 0.27 J/m² off (root mean square), but the 24 of a metal on a carbide, nitride or boride, mostly measured as liquid drops and then raised by 28% (the median by which the solid metals' calculated surface energies exceed their liquids' measured surface tensions), were 1.3 J/m² too high on average, and their differences hardly beat predicting none (1.15 against 1.26 J/m²). The work functions of 41 faces, nearly all of elements, were 0.31 eV off, and 0.11 eV too low on average. Works between other compounds, and the distance, are unchecked. About a fifth of the library was added after this comparison: most of its magnets, ordered alloys and semimetals, every crystal of over 24 atoms, and those with Pr, Nd or a noble gas.", "properties": {"work of separation": {"bar": "missed, with an error in a change of 1.18 J/m², against a bar of 0.45 and 1.44 for predicting no change", "least_change_taken_as_resolved": "1.45 J/m²"}, "contact potential": {"bar": "missed, with an error in a change of 0.41 eV, against a bar of 0.30 and 0.82 for predicting no change", "least_change_taken_as_resolved": "0.45 eV"}}}, "warnings": ["Nothing tests how far the two crystals would react in time, or whether this interface could be grown. Other faces, endings or oxygen contents can give very different values."], "caution": "Some of these results are doubtful; see the notes after them.", "substrate": {"formula": "ThSe", "space_group": "Fm-3m", "lattice_lengths_A": [5.926, 5.926, 5.926], "face": "(100)", "cells_in_the_ending": 1, "outer_planes_before_relaxing": "ThSe, ThSe at 3.0 Å", "on_the_relaxed_bare_face": "each element's outermost atom lies at a depth of 0.0 Å for Se and 0.6 Å for Th", "bare_work_function_eV": 2.67}, "film": {"formula": "TiAl3", "space_group": "I4/mmm", "lattice_lengths_A": [3.816, 3.816, 8.548], "face": "(001)", "cells_in_the_ending": 1, "outer_planes_before_relaxing": "TiAl, Al₂ at 2.1 Å", "on_the_relaxed_bare_face": "each element's outermost atom lies at a depth of 0.0 Å for Al and 0.1 Å for Ti", "note": "The lattice lengths are the unstrained crystal's, and the bare levels the strained film's.", "bare_work_function_eV": 4.43}, "fit": "5 cells of TiAl₃(001) on 4 of ThSe(100), with [2-10] along [011], in 70.2 Å² and 92 atoms; the film is strained by −1.8% and −1.8% in the plane and +0.7% along its normal", "values": {"work_of_separation_J_per_m2": 1.8, "shortest_distance_across_A": 2.45, "contact_potential_eV": 1.76}, "standard_errors": {}, "definitions": {"work_of_separation_J_per_m2": "The energy to part the interface into two relaxed slabs, with the film still strained.", "shortest_distance_across_A": "The shortest distance between an atom of the substrate and one of the film.", "contact_potential_eV": "The film's work function less the substrate's, on the bare faces that join."}, "search": ["the learned potential PET-MAD, with D3's dispersion, relaxed 32 placings of 2 pairs of endings, and has a work of separation of 1.77 J/m² for this one", "ThSe ends, before relaxing and in one cell of its face, in ThSe, ThSe at 3.0 Å", "TiAl₃ ends, before relaxing and in one cell of its face, in TiAl, Al₂ at 2.1 Å"], "other_endings": ["in the same DFT with TiAl₃ ending in Al₂, TiAl at 2.1 Å, which ranks 0.36 J/m² behind: contact potential +1.51 eV and work of separation 1.46 J/m², with a bare work function of 4.19 eV for TiAl₃ and Al–Se nearest across (its joined cell's furthest atom, of Se, moved 0.35 Å)"], "bonding": "shortest distance across 2.45 Å (Ti–Th, the film's atom first); contacts within 1.17 times their covalent radii and 0.7 Å of both atoms' shortest: Ti–Th 7.1 per nm² at 2.45–3.40 Å, Ti–Se 5.7 per nm² at 2.78–2.80 Å, Al–Th 7.1 per nm² at 2.99–3.42 Å", "structure": {"cell_A": [[8.381, 0.0, 0.0], [0.0, 8.381, 0.0], [0.0, 0.0, 35.84]], "symbols": "Th Se Th Se Th Se Th Se Th Se Th Se Th Se Th Se Th Se Th Se Th Se Th Se Th Se Th Se Th Se Th Se Al Al Ti Al Al Al Ti Al Al Al Ti Al Al Al Ti Al Al Al Ti Al Al Al Ti Al Al Al Ti Al Al Al Ti Al Al Al Ti Al Al Al Ti Al Al Al Ti Al Al Al Ti Al Al Al Ti Al Al Al Ti Al Al Al Ti Al", "substrate_atoms": 32, "positions_from_the_learned_potential_A": [[2.12, 2.02, 7.24], [0.02, 8.31, 6.63], [0.01, 8.35, 9.73], [2.11, 2.06, 10.09], [2.06, 2.05, 13.06], [8.33, 8.36, 12.76], [0.06, 0.15, 15.79], [2.14, 2.2, 16.03], [2.12, 6.21, 7.24], [0.02, 4.12, 6.63], [0.01, 4.16, 9.73], [2.11, 6.25, 10.09], [2.18, 6.4, 13.07], [0.07, 4.28, 13.12], [0.03, 4.32, 16.37], [2.17, 6.4, 16.03], [6.31, 2.02, 7.24], [4.21, 8.31, 6.63], [4.2, 8.35, 9.73], [6.3, 2.06, 10.09], [6.33, 2.19, 13.06], [4.26, 0.09, 12.73], [4.23, 0.13, 15.77], [6.28, 2.24, 16.03], [6.31, 6.21, 7.24], [4.21, 4.12, 6.63], [4.2, 4.16, 9.73], [6.3, 6.25, 10.09], [6.22, 6.28, 13.06], [4.14, 4.17, 12.76], [4.25, 4.34, 15.79], [6.36, 6.48, 16.02], [1.73, 5.18, 29.2], [7.6, 6.02, 29.21], [0.06, 4.34, 27.13], [0.89, 6.85, 27.08], [7.6, 6.01, 24.97], [1.73, 5.18, 24.97], [0.9, 6.86, 22.84], [0.05, 4.34, 22.85], [1.75, 5.19, 20.73], [7.59, 6.03, 20.73], [1.77, 1.04, 18.48], [0.84, 6.88, 18.58], [3.4, 1.83, 29.2], [0.89, 2.67, 29.21], [1.73, 0.99, 27.13], [2.57, 3.5, 27.08], [0.89, 2.66, 24.97], [3.41, 1.82, 24.97], [2.57, 3.5, 22.84], [1.73, 0.99, 22.84], [3.41, 1.84, 20.69], [0.9, 2.65, 20.73], [3.35, 6.05, 18.48], [2.59, 3.55, 18.59], [6.76, 3.5, 29.2], [4.24, 4.34, 29.21], [5.08, 2.66, 27.13], [5.92, 5.18, 27.08], [4.25, 4.34, 24.97], [6.76, 3.5, 24.97], [5.92, 5.18, 22.84], [5.08, 2.66, 22.84], [6.74, 3.49, 20.73], [4.25, 4.34, 20.71], [6.73, 7.64, 18.47], [5.89, 5.13, 18.58], [0.05, 0.15, 29.2], [5.92, 0.99, 29.21], [6.76, 7.69, 27.13], [7.6, 1.83, 27.08], [5.92, 0.99, 24.97], [0.05, 0.15, 24.97], [7.6, 1.82, 22.84], [6.76, 7.69, 22.84], [0.06, 0.15, 20.71], [5.94, 0.99, 20.69], [0.05, 4.34, 18.8], [7.65, 1.8, 18.58], [5.08, 6.86, 29.2], [2.57, 7.69, 29.21], [3.41, 6.02, 27.13], [4.24, 0.15, 27.08], [2.57, 7.69, 24.97], [5.08, 6.85, 24.97], [4.25, 0.15, 22.84], [3.41, 6.02, 22.84], [5.08, 6.84, 20.69], [2.55, 7.69, 20.69], [5.14, 2.63, 18.47], [4.25, 0.15, 18.77]], "relaxed_positions_A": [[2.12, 2.02, 7.24], [0.02, 8.31, 6.63], [0.01, 8.35, 9.73], [2.11, 2.06, 10.09], [2.12, 2.11, 13.03], [8.4, 8.4, 12.7], [0.01, 0.08, 15.74], [2.09, 2.14, 15.99], [2.12, 6.21, 7.24], [0.02, 4.12, 6.63], [0.01, 4.16, 9.73], [2.11, 6.25, 10.09], [2.14, 6.32, 13.04], [0.01, 4.22, 13.07], [0.03, 4.28, 16.37], [2.15, 6.36, 16.0], [6.31, 2.02, 7.24], [4.21, 8.31, 6.63], [4.2, 8.35, 9.73], [6.3, 2.06, 10.09], [6.29, 2.1, 13.03], [4.2, 0.03, 12.74], [4.23, 0.09, 15.83], [6.29, 2.21, 15.99], [6.31, 6.21, 7.24], [4.21, 4.12, 6.63], [4.2, 4.16, 9.73], [6.3, 6.25, 10.09], [6.29, 6.33, 13.03], [4.21, 4.21, 12.7], [4.2, 4.26, 15.74], [6.32, 6.38, 15.99], [1.71, 5.13, 29.27], [7.57, 5.97, 29.27], [0.03, 4.29, 27.2], [0.87, 6.8, 27.15], [7.58, 5.96, 25.04], [1.71, 5.13, 25.04], [0.87, 6.81, 22.9], [0.03, 4.29, 22.89], [1.72, 5.14, 20.77], [7.56, 5.97, 20.77], [1.75, 1.0, 18.5], [0.8, 6.85, 18.64], [3.38, 1.78, 29.27], [0.87, 2.62, 29.27], [1.71, 0.94, 27.2], [2.55, 3.45, 27.15], [0.87, 2.61, 25.04], [3.38, 1.77, 25.04], [2.56, 3.44, 22.9], [1.71, 0.94, 22.9], [3.39, 1.79, 20.75], [0.88, 2.6, 20.77], [3.31, 6.01, 18.51], [2.6, 3.51, 18.64], [6.73, 3.45, 29.27], [4.22, 4.29, 29.27], [5.06, 2.61, 27.2], [5.9, 5.13, 27.15], [4.22, 4.29, 25.04], [6.74, 3.45, 25.04], [5.89, 5.13, 22.9], [5.07, 2.61, 22.9], [6.73, 3.44, 20.77], [4.22, 4.29, 20.75], [6.69, 7.57, 18.5], [5.84, 5.06, 18.64], [0.03, 0.1, 29.27], [5.9, 0.94, 29.27], [6.74, 7.64, 27.2], [7.57, 1.77, 27.15], [5.9, 0.94, 25.04], [0.03, 0.1, 25.04], [7.57, 1.76, 22.9], [6.73, 7.63, 22.9], [0.03, 0.09, 20.75], [5.91, 0.93, 20.75], [0.03, 4.28, 18.82], [7.64, 1.71, 18.64], [5.06, 6.81, 29.27], [2.54, 7.64, 29.27], [3.39, 5.96, 27.2], [4.22, 0.1, 27.15], [2.55, 7.64, 25.04], [5.06, 6.8, 25.04], [4.22, 0.1, 22.9], [3.38, 5.97, 22.9], [5.06, 6.79, 20.75], [2.53, 7.64, 20.75], [5.13, 2.56, 18.5], [4.22, 0.1, 18.82]], "largest_force_eV_per_A": 0.072}, "notes_on_the_results": {"warnings": ["In the joined cell, through much of the slab of ThSe, some distances between neighbours have changed by about 0.3 Å beyond any strain, so it may no longer have the structure that is named."]}, "run_times": ["structure search with the learned potential PET-MAD and D3 (92 atoms): 123 s on 16 vCPUs (Intel Xeon).", "r²SCAN+rVV10 relaxation of a slab in our DFT code, 5 runs (32 to 92 atoms): 32 to 395 s each on 16 vCPUs (Intel Xeon).", "r²SCAN+rVV10 single point of a slab in our DFT code, 5 runs (32 to 92 atoms): 30 to 270 s each on 16 vCPUs (Intel Xeon)."]}